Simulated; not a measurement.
{"formula": "CaPbSe2", "space_group": "P4/mmm", "property": "spin–orbit splittings at the band edges", "method": {"name": "r²SCAN with spin–orbit coupling", "program": "dft", "known_error": "In our tests on 11 semiconductors with no atom heavier than tellurium, r²SCAN's split-off energies were typically 5% under the measured ones (in Carrier and Wei, arXiv:cond-mat/0403409), while its gaps are usually too narrow, and its spin splittings have had only one test against measurement (Sakano et al., arXiv:1205.3005)."}, "notes": ["The bands, and so the gap, were made self-consistent with spin–orbit coupling, with no atom moved.", "The crystal has an inversion, which with time reversal keeps every level twofold, so no band's spins are split.", "The remaining notes are on the crystal's structure and ground state.", "The ground state's two gaps alone don't show whether spin–orbit coupling has inverted the bands.", "Without spin–orbit coupling, the gap in r²SCAN+rVV10 of a compound of Pb, Bi or Po can be far wider than the real one, as it is in PbTe and Bi₂Te₃.", "With spin–orbit coupling a gap in r²SCAN+rVV10 is usually too narrow, unless the bands are inverted, so it needn't be nearer the real one than the gap without."], "caution": "Some of these results are doubtful; see the notes after them.", "structure": {"cell": {"a": 4.275, "c": 6.04}, "sites": [["Ca", "1a", 0, 0, 0], ["Pb", "1d", 0.5, 0.5, 0.5], ["Se", "1b", 0, 0, 0.5], ["Se", "1c", 0.5, 0.5, 0]], "relaxed_in": "r²SCAN+rVV10", "starting_structure": "a calculated one from the Materials Project"}, "values": {"r²SCAN_gap_without_the_coupling_eV": 0.94, "r²SCAN_gap_with_the_coupling_eV": 0.17, "valence_top_at": "R", "conduction_bottom_at": "R", "valence_spin_splitting_meV": 0, "valence_spin_splitting_coefficient_α_eV_Å": 0, "conduction_spin_splitting_meV": 0, "conduction_spin_splitting_coefficient_α_eV_Å": 0}, "ground_state": {"method": "r²SCAN+rVV10", "program": "dft", "energy_above_hull_meV_per_atom": 16, "magnetic_order": "none"}, "notes_on_the_results": {"notes": ["In so narrow a gap the coupling may have inverted the bands, which this calculation doesn't check.", "Without the coupling, the conduction edge at R has three levels within 1.05 eV. With it, the second pair of levels there lies 1.32 eV higher than the first, and the third 2.05 eV higher. The closest fit to one threefold level has a split-off energy of 1.52 eV. That doesn't count as a value, since levels so far apart may be unrelated, and fit by chance.", "Without the coupling, the valence edge isn't a threefold level that lies clear of the other bands, so it gets no split-off energy."]}, "run_times": {"this_property": ["r²SCAN single point (4 atoms, 96 k-points): 3 s on 4 vCPUs (AMD EPYC 9R45).", "r²SCAN single point (4 atoms, 360 k-points): 6 s on 4 vCPUs (Intel Xeon Platinum 8488C).", "r²SCAN single point with band energies, 2 runs (4 atoms, 96 k-points): 6 s (bands at 19 k-points) and 8 s (bands at 79 k-points) on 4 vCPUs.", "r²SCAN+SOC single point with band energies (4 atoms, 96 k-points, with a search for the band edges over many further k-points): 5 s on 16 vCPUs (Intel Xeon).", "Together these used 2.9 vCPU-minutes."]}}